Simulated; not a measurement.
{"formula": "Ca2AlVO6", "space_group": "C2/m", "property": "Bader charges", "method": {"name": "r²SCAN, with Bader's analysis of the density", "program": "our DFT code", "known_error": "In our tests on over 100 crystals, our DFT code's and VASP's mean charges of an element differed by 0.01 e in the median, and by about 0.3 e at most, in perchlorates, where our DFT code's match a calculation with all the electrons."}, "notes": ["A Bader charge is not an oxidation state: in a salt it's usually smaller, and in an alloy it also counts how the atoms share the space.", "Our own script averages the atoms' charges, and gives any maximum of the density on a bond between two like atoms of a non-metal or metalloid to those atoms.", "The remaining notes are on the crystal's structure and ground state.", "The gap in r²SCAN is typically 20 to 30% too narrow, by our tests."], "values": {"mean_charges_e": {"Ca": 1.61, "Al": 2.6, "V": 2.39, "O": -1.37}, "mean_basin_volumes_Å3": {"Ca": 11.0, "Al": 3.1, "V": 6.0, "O": 11.9}}, "structure": {"cell": {"a": 9.081, "b": 5.256, "c": 5.283, "beta": 125.52}, "sites": [["Ca", "4i", 0.2503, 0, 0.7447], ["Al", "2a", 0, 0, 0], ["V", "2d", 0, 0.5, 0.5], ["O", "4i", 0.2517, 0, 0.1882], ["O", "8j", 0.0335, 0.2509, 0.2851]], "relaxed_in": "r²SCAN", "starting_structure": "a calculated one from the Alexandria database"}, "ground_state": {"method": "r²SCAN", "program": "our DFT code", "energy_above_hull_meV_per_atom": 49, "magnetic_order": "none"}, "run_times": {"this_property": ["Our DFT code, r²SCAN single point with Bader charges (10 atoms, 7×7×7 k-mesh): 18 s on 4 vCPUs (AMD EPYC)."]}}